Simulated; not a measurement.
{"material": "P6/mmm TaB₂(10-12) on Fm-3m LaSe(100)", "family": "joints between two conductors", "design": {"substrate": "LaSe", "film": "TaB2", "fit": 1}, "method": "One abrupt interface between two stoichiometric slabs in vacuum, at 0 K, with the film strained to the substrate. Each crystal was relaxed beforehand in r²SCAN+rVV10 in VASP. The learned potential PET-MAD ranked its faces and endings, and with D3 chose the arrangement, and but for a ferromagnet set the film's thinning and inner displacements and each slab's far face, which DFT holds as they are. r²SCAN+rVV10 in our DFT code (PAW, 480 eV, dipole correction) relaxed up to 6 Å on each side of the interface, and the same atoms of each slab alone, for up to three pairs of endings. The values are those of the pair with the highest work of separation less what its two cuts cost in the potential.", "check_against_measurements": {"summary": "The works were compared with published values for 30 pairs. The 6 pairs of solid elements, whose values rest on estimated surface energies, were 0.27 J/m² off (root mean square), but the 24 of a metal on a carbide, nitride or boride, mostly measured as liquid drops and then raised by 28% (the median by which the solid metals' calculated surface energies exceed their liquids' measured surface tensions), were 1.3 J/m² too high on average, and their differences hardly beat predicting none (1.15 against 1.26 J/m²). The work functions of 41 faces, nearly all of elements, were 0.31 eV off, and 0.11 eV too low on average. Works between other compounds, and the distance, are unchecked. About a fifth of the library was added after this comparison: most of its magnets, ordered alloys and semimetals, every crystal of over 24 atoms, and those with Pr, Nd or a noble gas.", "properties": {"work of separation": {"bar": "missed, with an error in a change of 1.18 J/m², against a bar of 0.45 and 1.44 for predicting no change", "least_change_taken_as_resolved": "1.45 J/m²"}, "contact potential": {"bar": "missed, with an error in a change of 0.41 eV, against a bar of 0.30 and 0.82 for predicting no change", "least_change_taken_as_resolved": "0.45 eV"}}}, "known_limit": "Where a line on other endings gives only their values, their warnings weren't printed. Such an ending may have a field, charge in its bands, next to no gap or rearranged atoms, as about half of those in a test of junctions did.", "warnings": ["Nothing tests whether the two crystals would react, or whether this interface could be grown. Other faces, endings or oxygen contents can give very different values."], "substrate": {"formula": "LaSe", "space_group": "Fm-3m", "lattice_lengths_A": [6.083, 6.083, 6.083], "face": "(100)", "cells_in_the_ending": 1, "outer_planes_before_relaxing": "LaSe, LaSe at 3.0 Å", "bare_work_function_eV": 2.23}, "film": {"formula": "TaB2", "space_group": "P6/mmm", "lattice_lengths_A": [3.082, 3.082, 3.31], "face": "(10-12)", "cells_in_the_ending": 1, "outer_planes_before_relaxing": "Ta, B at 0.5 Å, B at 0.9 Å, Ta at 1.4 Å", "bare_work_function_eV": 4.15}, "fit": "2 cells of TaB₂(10-12) on 2 of LaSe(100), with [10-1-1] along [001], in 37.0 Å² and 64 atoms; the film is strained by −1.3% and −3.1% in the plane and +1.1% along its normal", "values": {"work_of_separation_J_per_m2": 2.1, "shortest_distance_across_A": 2.81, "contact_potential_eV": 1.92}, "standard_errors": {}, "definitions": {"work_of_separation_J_per_m2": "The energy to part the interface into two relaxed slabs, with the film still strained.", "shortest_distance_across_A": "The shortest distance between an atom of the substrate and one of the film.", "contact_potential_eV": "The film's work function less the substrate's, on the bare faces that join."}, "search": ["the learned potential PET-MAD, with D3's dispersion, relaxed 32 placings of 2 pairs of endings, and has a work of separation of 2.23 J/m² for this one", "LaSe ends, before relaxing and in one cell of its face, in LaSe, LaSe at 3.0 Å", "TaB₂ ends, before relaxing and in one cell of its face, in Ta, B at 0.5 Å, B at 0.9 Å, Ta at 1.4 Å"], "other_endings": ["in the same DFT with TaB₂ ending in B, B at 0.5 Å, Ta at 0.9 Å, B at 1.4 Å, which ranks 0.09 J/m² behind: contact potential +2.82 eV and work of separation 1.99 J/m²"], "bonding": "shortest distance across 2.81 Å (Ta–Se, the film's atom first); contacts within 1.17 times their covalent radii and 0.7 Å of both atoms' shortest: Ta–Se 10.8 per nm² at 2.81–2.87 Å, B–La 13.5 per nm² at 2.91–3.10 Å, Ta–La 13.5 per nm² at 3.16–3.35 Å", "structure": {"cell_A": [[4.302, 4.302, 0.0], [-4.302, 4.302, 0.0], [0.0, 0.0, 35.84]], "symbols": "La Se La Se La Se La Se La Se La Se La Se La Se B B Ta B B Ta B B Ta B B Ta B B Ta B B Ta B B Ta B B Ta B B Ta B B Ta B B Ta B B Ta B B Ta B B Ta B B Ta B B Ta", "substrate_atoms": 16, "positions_from_the_learned_potential_A": [[2.15, 2.16, 7.28], [-0.0, 0.01, 6.98], [-0.0, 0.0, 10.13], [2.15, 2.15, 10.18], [-2.17, 6.43, 13.14], [-0.03, 8.57, 13.22], [-0.39, 8.19, 16.42], [-2.54, 6.03, 16.1], [-2.15, 2.16, 7.28], [-0.0, 4.31, 6.98], [-0.0, 4.3, 10.13], [-2.15, 2.15, 10.18], [-2.1, 2.19, 13.18], [0.05, 4.34, 13.17], [0.37, 4.64, 16.23], [-1.79, 2.49, 16.35], [-3.2, 3.22, 28.86], [-3.73, 4.85, 28.61], [-1.0, 7.58, 28.0], [-2.67, 5.9, 27.77], [1.06, 3.18, 27.29], [-2.69, 3.73, 26.63], [-0.05, 6.37, 26.19], [-0.6, 7.98, 25.73], [-2.23, 6.34, 25.29], [-3.86, 4.72, 24.78], [-0.11, 2.01, 24.32], [0.4, 6.82, 23.86], [-1.24, 5.18, 23.38], [-1.81, 6.77, 22.91], [-3.44, 5.13, 22.43], [-0.78, 7.8, 21.97], [2.97, 5.09, 21.51], [-0.81, 5.6, 20.99], [-2.44, 3.98, 20.56], [-2.99, 5.59, 20.11], [-0.33, 8.25, 19.7], [-1.92, 6.65, 19.09], [1.81, 3.93, 18.64], [0.2, 2.27, 18.32], [-1.05, 1.07, 28.86], [-1.58, 2.7, 28.61], [1.15, 5.43, 28.0], [-0.52, 3.75, 27.77], [-1.09, 5.33, 27.29], [-0.54, 1.58, 26.63], [2.1, 4.22, 26.19], [1.56, 5.83, 25.73], [-0.08, 4.19, 25.29], [-1.7, 2.57, 24.78], [-2.26, 4.16, 24.32], [2.55, 4.67, 23.86], [0.91, 3.03, 23.38], [0.35, 4.62, 22.91], [-1.29, 2.98, 22.42], [1.38, 5.65, 21.96], [0.82, 7.24, 21.51], [1.33, 3.46, 20.99], [-0.29, 1.83, 20.56], [-0.85, 3.43, 20.08], [1.81, 6.08, 19.67], [0.22, 4.49, 19.05], [-0.35, 6.08, 18.64], [-2.0, 4.47, 18.32]], "relaxed_positions_A": [[2.15, 2.16, 7.28], [-0.0, 0.01, 6.98], [-0.0, 0.0, 10.13], [2.15, 2.15, 10.18], [-2.19, 6.41, 13.13], [-0.04, 8.56, 13.23], [-0.35, 8.23, 16.44], [-2.52, 6.06, 16.07], [-2.15, 2.16, 7.28], [-0.0, 4.31, 6.98], [-0.0, 4.3, 10.13], [-2.15, 2.15, 10.18], [-2.13, 2.17, 13.21], [0.01, 4.31, 13.14], [0.32, 4.6, 16.14], [-1.83, 2.45, 16.34], [-3.21, 3.21, 28.92], [-3.74, 4.84, 28.67], [-1.01, 7.57, 28.05], [-2.68, 5.89, 27.82], [1.05, 3.17, 27.35], [-2.71, 3.72, 26.69], [-0.07, 6.36, 26.25], [-0.61, 7.97, 25.78], [-2.24, 6.33, 25.34], [-3.87, 4.71, 24.84], [-0.12, 2.0, 24.37], [0.39, 6.81, 23.92], [-1.24, 5.18, 23.44], [-1.81, 6.77, 22.96], [-3.43, 5.14, 22.48], [-0.76, 7.81, 22.01], [2.98, 5.11, 21.54], [-0.81, 5.62, 21.06], [-2.43, 4.0, 20.58], [-2.98, 5.6, 20.12], [-0.32, 8.26, 19.74], [-1.9, 6.68, 19.11], [1.83, 3.95, 18.69], [0.22, 2.32, 18.34], [-1.06, 1.06, 28.92], [-1.59, 2.69, 28.67], [1.14, 5.42, 28.05], [-0.53, 3.74, 27.82], [-1.1, 5.32, 27.35], [-0.56, 1.57, 26.69], [2.08, 4.21, 26.25], [1.54, 5.82, 25.78], [-0.09, 4.18, 25.34], [-1.72, 2.56, 24.84], [-2.28, 4.15, 24.37], [2.54, 4.66, 23.92], [0.91, 3.03, 23.44], [0.35, 4.62, 22.96], [-1.29, 2.99, 22.48], [1.38, 5.66, 22.0], [0.83, 7.25, 21.54], [1.34, 3.47, 21.06], [-0.28, 1.85, 20.58], [-0.83, 3.45, 20.12], [1.83, 6.1, 19.72], [0.25, 4.53, 19.05], [-0.33, 6.11, 18.69], [-1.95, 4.49, 18.34]], "largest_force_eV_per_A": 0.017}, "run_times": ["structure search with the learned potential PET-MAD and D3 (64 atoms): 121 s on 16 vCPUs (AMD EPYC).", "r²SCAN+rVV10 relaxation of a slab in our DFT code, 5 runs (16 to 64 atoms): 29 to 533 s each on 16 vCPUs (AMD EPYC, Intel Xeon).", "r²SCAN+rVV10 single point of a slab in our DFT code, 5 runs (16 to 64 atoms): 11 to 90 s each on 16 vCPUs (AMD EPYC)."]}